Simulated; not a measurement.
{"formula": "CeAuSiH", "space_group": "P-3m1", "property": "plasma frequency and Fermi velocity", "method": {"name": "r²SCAN", "program": "The DFT code and BoltzTraP2 26.3.1", "known_error": "In our tests on 28 metals, its plasma frequencies missed the measured ones by 13% in the median and were mostly too high, most of all in the magnets Fe and FeSn, at 1.7 and 2.6 times the measured."}, "notes": ["BoltzTraP2 interpolated the bands from 4320 irreducible k-points. The sums over the Fermi surface are at 300 K, without spin–orbit coupling, averaged over magnetic domains. The plasma frequency is Drude's, unscreened. All electrons are taken to have one mean free path λ, which isn't calculated. Correlations that make electrons heavier are left out.", "These are the figures of the magnetic order that is given, and can change much with that order.", "Where Ce's 4f states lie at the Fermi level, their correlation can make the real velocity and plasma frequency far lower.", "The remaining notes are on the crystal's structure and ground state.", "r²SCAN leaves the 4f electron of trivalent Ce at the Fermi level, which can make an insulator a metal. A partly filled 4f shell has several states in r²SCAN, and a calculation can end in one that is up to 0.1 eV per atom above the lowest.", "r²SCAN can give a metal moments that are too large, or that the real one lacks, and can choose the wrong order."], "caution": "The crystal's structure or ground state is in some doubt; see the notes after the results.", "structure": {"cell": {"a": 4.316, "c": 8.398}, "sites": [["Ce", "1a", 0, 0, 0], ["Ce", "1b", 0, 0, 0.5], ["Au", "2d", "1/3", "2/3", 0.2652], ["Si", "2d", "1/3", "2/3", 0.7501], ["H", "2d", "1/3", "2/3", -0.0503]], "relaxed_in": "r²SCAN", "starting_structure": "a calculated one, made by putting other elements into a structure from the Materials Project or the Crystallography Open Database and relaxing it with the learned potential PET-OMat"}, "values": {"plasma_frequency_eV": 2.19, "rms_fermi_velocity_1e5_m_per_s": 3.32, "resistivity_times_mean_free_path_1e-16_ohm_m2": 36.6, "lowest_plasma_frequency_eV": 2.12, "highest_plasma_frequency_eV": 2.33, "resistivity_times_mean_free_path_along_best_axis_1e-16_ohm_m2": 29.7, "resistivity_times_mean_free_path_along_worst_axis_1e-16_ohm_m2": 41.4}, "ground_state": {"method": "r²SCAN", "program": "dft", "energy_above_hull_meV_per_atom": 0, "magnetic_order": "antiferromagnetic", "kind_of_order_is_decided_in_this_method": false}, "notes_on_the_results": {"notes": ["The plasma frequency is 2.12 eV in the ab plane and 2.33 along c, with a root mean square of 2.19. On their own k-mesh, these sums have 0.28 states per eV and atom at the Fermi level.", "The resistivity times λ is 41.4 × 10⁻¹⁶ Ω m² in the ab plane and 29.7 along c, with a harmonic mean of 36.6.", "The remaining notes are on the crystal's structure and ground state.", "The magnetic order is undecided, since the lowest states are too close to rank with confidence.", "Spin–orbit coupling takes the ground state's density of states at the Fermi level from 0.30 to 0.23 per eV per atom."]}, "run_times": {"this_property": ["r²SCAN single point with band energies, 32 runs (16 atoms, 432 k-points, spin-polarised): from 92 s (bands at 80 k-points) to 4.5 min (bands at 540 k-points) on 16 vCPUs (AMD EPYC), summing to 86 min.", "BoltzTraP2, band interpolation and Boltzmann transport, 4 runs (16 atoms, 16 bands): from 4 s (80 irreducible k-points) to 16 s (1,530 irreducible k-points) on 4 vCPUs, summing to 29 s.", "BoltzTraP2, band interpolation and Boltzmann transport (16 atoms, 16 bands, 4,320 irreducible k-points): 41 s on 32 vCPUs (AMD EPYC).", "Together these used 23 vCPU-hours."]}}